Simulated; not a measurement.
{"title": "Ni dissolved in Ti₅Si₃", "series": ["Guests in Ti₅Si₃, between the sites", "Guests in Ti₅Si₃, on the Si site", "Guests in Ti₅Si₃, on the Ti site", "Ni in silicides, between the sites", "Ni in silicides, on a metal's site", "Ni in silicides, on a non-metal's site"], "method": "Plane-wave PAW DFT in our DFT code, in a neutral periodic cell of the ideal crystal, of fixed size, at 0 K, with no zero-point energy or spin–orbit coupling. The learned potential PET-OMat-S 1.0 proposed starting structures, and gives none of the values. r²SCAN relaxed them with quicker settings: a 2×2×2 k-mesh, a smearing of 0.2 eV, coarser grids, larger cores for a host's late metals, and plane waves that fade out around 390 eV. r²SCAN's energies are single points at those structures, on a 5×5×5 mesh (interpolated from a coarser one) with that cutoff at 510 eV and a search for lower electronic and magnetic states, and are extrapolated from a smearing of 0.1 eV to none. PBEsol, RPBE and optB86b-vdW gave single points on the coarse mesh, with spin only where r²SCAN has moments and with those structures stretched to each one's own lattice, and take r²SCAN's correction for the mesh.", "definitions": "A solution energy is that of putting one guest atom in the crystal, and is positive where that costs energy. The guest comes from face-centred cubic Ni, whose atoms' moments, in μB, are 0.7 in r²SCAN, 0.6 in PBEsol, 0.7 in RPBE and 0.6 in optB86b-vdW. A removed host atom goes to a reservoir at either of two limits. Each is where the host meets that pure element (hexagonal close-packed Ti; diamond-cubic Si) or, if that comes first, where the other element's vacancies cost nothing. Each method has its own limits, which are named as in r²SCAN. These are outer bounds, which ignore antisites, the host's other compounds and any that the guest would form. A relaxation volume is by how much the defect would swell the crystal at a fixed shape (which the bulk modulus also assumes), from the cell's pressure. The strain energy is roughly what that swelling would take off the solution energy, and hasn't been taken off. A route's highest saddle includes the making of any vacancy, and so is its activation energy in equilibrium, along its easiest direction. Routes and sites that aren't listed aren't compared, and may be lower.", "known_errors": "These solution energies haven't been checked against measurements. Interstitials' barriers in compounds haven't been checked against measurements. In compounds, activation energies were on average 51% off the measured ones, and 9 of 10 were too high. That misses our mark for the values. In tests, a final mesh 1.6 times as dense moved 9 solution energies by 0.03 eV on average (0.9% of their size, and 0.06 eV at most). Cells of twice the size moved 15 solution energies by 0.05 eV on average (1.4% of their size, and 0.19 eV at most). VASP in our DFT code's place moved 9 solution energies by 0.01 eV on average (0.3% of their size, and 0.03 eV at most).", "doubts": ["Some of these results are doubtful; see the notes after them."], "host": {"name": "Ti₅Si₃", "structure": "Mn₅Si₃ type", "space_group": "P6_3/mcm (193)", "r²SCAN lattice constants, Å": [7.444, 7.444, 5.113], "r²SCAN bulk modulus, GPa": 148, "supercell": "144 sites, at least 12.89 Å from their images", "formation energy, eV per atom": {"r²SCAN": -0.81, "PBEsol": -0.84, "RPBE": -0.75, "optB86b-vdW": -0.78}, "r²SCAN chemical potentials, in eV from the pure elements'": {"Ti-rich": {"Ti": 0.0, "Si": -2.17}, "Si-rich": {"Ti": -1.3, "Si": 0.0}}}, "sites": {"on the Ti site": {"solution energy, eV": {"against pure Ti": {"r²SCAN": 1.06, "PBEsol": 0.89, "RPBE": 0.87, "optB86b-vdW": 0.92}, "Ti-rich": {"r²SCAN": 1.06, "PBEsol": 0.89, "RPBE": 0.87, "optB86b-vdW": 0.92}, "Si-rich": {"r²SCAN": -0.24, "PBEsol": -0.45, "RPBE": -0.33, "optB86b-vdW": -0.32}}, "agreement": "r²SCAN, PBEsol, RPBE and optB86b-vdW put its value against pure Ti from 0.87 to 1.06 eV, a spread of 18% of r²SCAN's value.", "in r²SCAN": {"guest's nearest atoms' distances, Å": {"Ti": [2.54, 2.54, 3.13, 3.13, 3.13, 3.13, 3.13, 3.13], "Si": [2.56, 2.56, 2.56, 2.56, 2.57, 2.57]}, "guest's moment, μB": 0.0, "relaxation volume, Å³": -7.8, "those distances in the perfect crystal, Å": {"Ti": [2.56, 2.56, 3.12, 3.12, 3.12, 3.12, 3.12, 3.12], "Si": [2.63, 2.63, 2.63, 2.63, 2.63, 2.63]}, "guest's distance from the site, Å": 0.01, "largest move of a host atom, Å": 0.09, "strain energy of the fixed cell, eV": 0.01, "atoms around the guest (x y z from it, Å)": "Ti 0.00 0.00 2.54; Ti 0.00 -0.01 -2.54; Si -0.77 2.12 -1.20; Si -2.22 -0.39 1.20; Si 0.78 2.12 1.20; Si -1.45 -1.74 -1.20; Si 2.23 -0.39 -1.21; Si 1.45 -1.74 1.21; Ti -1.87 2.14 1.30; Ti -2.79 0.54 -1.30; Ti 1.87 2.14 -1.30; Ti 2.80 0.54 1.30; Ti -0.92 -2.70 1.30; Ti 0.93 -2.70 -1.29", "each Wyckoff site's energy over the lowest, with the quicker settings, eV": [["4d", 0.0], ["6g", 0.65]]}}, "on the Si site": {"solution energy, eV": {"against pure Si": {"r²SCAN": 1.79, "PBEsol": 1.81, "RPBE": 1.56, "optB86b-vdW": 1.62}, "Ti-rich": {"r²SCAN": -0.39, "PBEsol": -0.43, "RPBE": -0.44, "optB86b-vdW": -0.45}, "Si-rich": {"r²SCAN": 1.79, "PBEsol": 1.81, "RPBE": 1.56, "optB86b-vdW": 1.62}}, "agreement": "r²SCAN, PBEsol, RPBE and optB86b-vdW put its value against pure Si from 1.56 to 1.81 eV, a spread of 14% of r²SCAN's value.", "in r²SCAN": {"guest's nearest atoms' distances, Å": {"Ti": [2.56, 2.56, 2.59, 2.59, 2.59, 2.59, 2.69, 2.74, 2.74], "Si": [2.97, 2.97]}, "guest's moment, μB": 0.0, "relaxation volume, Å³": -1.8, "those distances in the perfect crystal, Å": {"Ti": [2.56, 2.56, 2.63, 2.63, 2.63, 2.63, 2.66, 2.77, 2.77], "Si": [3.02, 3.02]}, "guest's distance from the site, Å": 0.03, "largest move of a host atom, Å": 0.05, "strain energy of the fixed cell, eV": 0.0, "atoms around the guest (x y z from it, Å)": "Ti 2.37 -0.96 0.00; Ti -0.35 -2.54 0.00; Ti -2.22 -0.39 -1.27; Ti 1.45 1.73 -1.27; Ti 1.45 1.73 1.27; Ti -2.22 -0.39 1.27; Ti -1.34 2.33 0.00; Ti 0.53 -0.92 -2.53; Ti 0.53 -0.92 2.53; Si -0.79 1.37 -2.51; Si -0.79 1.37 2.51"}}, "added, as an interstitial": {"solution energy, eV": {"r²SCAN": 0.45, "PBEsol": 0.35, "RPBE": 0.47, "optB86b-vdW": 0.29}, "agreement": "r²SCAN, PBEsol, RPBE and optB86b-vdW put it from 0.29 to 0.47 eV, a spread of 40% of r²SCAN's value.", "in r²SCAN": {"form": "The guest lies off the sites, 1.86 Å from the nearest.", "guest's nearest atoms' distances, Å": {"Ti": [2.17, 2.17, 2.17]}, "guest's moment, μB": 0.0, "relaxation volume, Å³": 10.7, "atoms around the guest (x y z from it, Å)": "Ti 1.09 -1.88 0.00; Ti 1.08 1.88 0.00; Ti -2.17 0.00 0.00; Si 2.88 0.00 0.00; Si -1.44 -2.49 0.00; Si -1.44 2.50 0.00; Ti 1.85 0.00 2.50; Ti -0.93 -1.60 2.50; Ti -0.92 1.60 2.50; Ti 1.85 0.00 -2.51; Ti -0.93 -1.60 -2.51; Ti -0.93 1.60 -2.51", "strain energy of the fixed cell, eV": 0.02}}}, "compared": {"Ti-rich": {"lowest of these sites": {"r²SCAN": "Si site", "PBEsol": "Si site", "RPBE": "Si site", "optB86b-vdW": "Si site"}, "each route's highest saddle over the guest on its lowest site, eV": {"as an interstitial": {"r²SCAN": 1.2, "PBEsol": 1.1, "RPBE": 1.18, "optB86b-vdW": 1.04}, "by Ti vacancies": {"r²SCAN": 6.74, "PBEsol": 6.73, "RPBE": 6.26, "optB86b-vdW": 6.52}}, "lowest of these routes": {"r²SCAN": "as an interstitial", "PBEsol": "as an interstitial", "RPBE": "as an interstitial", "optB86b-vdW": "as an interstitial"}}, "Si-rich": {"lowest of these sites": {"r²SCAN": "Ti site", "PBEsol": "Ti site", "RPBE": "Ti site", "optB86b-vdW": "Ti site"}, "each route's highest saddle over the guest on its lowest site, eV": {"as an interstitial": {"r²SCAN": 1.06, "PBEsol": 1.12, "RPBE": 1.06, "optB86b-vdW": 0.91}, "by Ti vacancies": {"r²SCAN": 3.99, "PBEsol": 4.07, "RPBE": 3.75, "optB86b-vdW": 3.92}}, "lowest of these routes": {"r²SCAN": "as an interstitial", "PBEsol": "as an interstitial", "RPBE": "as an interstitial", "optB86b-vdW": "as an interstitial"}}}, "notes_on_the_results": {"doubts": ["The search for lower electronic and magnetic states of the guest on the Ti site didn't finish, so its energy is from a run without it.", "The route by Ti vacancies has doubts, which its own record lists."]}, "run_times": ["r²SCAN relaxation of the perfect supercell, in our DFT code (144 atoms): 132 s on 16 vCPUs (AMD EPYC).", "r²SCAN single points at the full cutoff, on the fine mesh with a search for lower electronic states, and on the coarse mesh, in our DFT code, 8 runs (144 to 145 atoms): 2,046 to 9,309 s each on 32 vCPUs (AMD EPYC, AMD EPYC 9755, Intel Xeon).", "single points in PBEsol, RPBE, optB86b-vdW, in our DFT code, 4 runs (144 to 145 atoms): 245 to 3,562 s each on 8 vCPUs (AMD EPYC, Intel Xeon).", "relaxations of a reference crystal or molecule in each functional, in our DFT code, 8 runs (1 to 16 atoms): 6 to 43 s each on 8 vCPUs (AMD EPYC).", "a search for single sites' forms with the learned potential PET-OMat-S 1.0, which only proposes structures, 2 runs (144 atoms): 44 to 95 s each on 4 vCPUs (AMD EPYC, Intel Xeon).", "r²SCAN relaxations of one site, in our DFT code, 2 runs (144 atoms): 346 to 584 s each on 8 vCPUs (AMD EPYC).", "a search for forms and paths with the learned potential PET-OMat-S 1.0, which only proposes structures (145 atoms): 651 s on 8 vCPUs (AMD EPYC).", "a stretch of the search for the lowest path, which is many r²SCAN relaxations and elastic bands, in our DFT code, 4 runs (145 atoms): 1,316 to 3,134 s each on 16 vCPUs (AMD EPYC, Intel Xeon)."]}